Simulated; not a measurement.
{"formula": "Ti3Ni3PdAs4", "space_group": "Pm", "property": "band gap", "method": {"name": "HSE06, without phonons or spin–orbit coupling", "program": "dft", "known_error": "In our tests HSE06 closed several narrow gaps, of up to 0.3 eV, and an optical one of 0.75 eV. A zero can also be false where the real crystal has a lower symmetry."}, "structure": {"cell": {"a": 6.279, "b": 3.696, "c": 7.163, "beta": 90.66}, "sites": [["Ti", "1a", 0, 0, 0], ["Ti", "1a", 0.488, 0, 0.1226], ["Ti", "1b", 0.56, 0.5, 0.5029], ["Ni", "1a", 0.4011, 0, 0.7538], ["Ni", "1b", 0.1843, 0.5, 0.2487], ["Ni", "1b", 0.6463, 0.5, 0.8711], ["Pd", "1a", 0.8903, 0, 0.3847], ["As", "1a", 0.2826, 0, 0.4397], ["As", "1a", 0.7837, 0, 0.7087], ["As", "1b", 0.2689, 0.5, 0.9199], ["As", "1b", 0.7773, 0.5, 0.1765]], "relaxed_in": "r²SCAN", "starting_structure": "a calculated one from the Open Quantum Materials Database"}, "values": {"band_gap_eV": 0.0}, "ground_state": {"method": "r²SCAN", "program": "dft", "energy_above_hull_meV_per_atom": 9, "band_gap_eV": 0.0, "magnetic_order": "none"}, "notes_on_the_results": {"notes": ["The valence and conduction bands overlap, by at least 0.46 eV."]}, "run_times": {"this_property": ["HSE06 single point with band energies (11 atoms, 96 k-points, bands at 13 k-points): 47 s on 16 vCPUs (AMD EPYC)."]}}